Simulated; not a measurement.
{"formula": "Ca3ZnGe5O14", "space_group": "P321", "property": "Seebeck coefficient against doping and temperature", "of": {"carriers": "holes"}, "method": {"name": "Boltzmann equation at a constant relaxation time, on r²SCAN's bands with spin–orbit coupling", "program": "The DFT code and BoltzTraP2 26.3.1", "known_error": "In our only tests with gaps over 1 eV in r²SCAN, on three oxides and TiCoSb, whose gaps reach 2.2 eV, it fell short of all 14 measured coefficients, typically by a third."}, "notes": ["BoltzTraP2 interpolated the bands from 117 k-points that symmetry leaves distinct, and misses further points near the edges by about 1 meV.", "Each mass is that of one parabolic band with as many holes and the same conductivity or Seebeck coefficient.", "While one sign of carrier conducts, the coefficient depends on how the relaxation time changes with energy, and not on its length. The second set of values has scattering in proportion to the density of states, which in doped crystals missed measurements by more, nearly always falling short, and sometimes had the wrong sign.", "Doping only moves the Fermi level in the static crystal's bands, which is crude at 10²¹ per cm³. Phonon drag and polarons are left out, and whether the crystal can be so doped or so heated isn't calculated.", "The remaining notes are on the crystal's structure and ground state.", "The gap in r²SCAN is typically 20 to 30% too narrow, by our tests."], "caution": "Some of these results are doubtful; see the notes after them.", "values": {"net_doping_per_cm3": [1e+18, 1e+19, 1e+20, 1e+21], "seebeck_coefficient_microvolt_per_K": {"300 K": [778, 579, 380, 176], "600 K": [805, 607, 408, 205], "900 K": [815, 616, 417, 214]}, "seebeck_coefficient_with_scattering_by_density_of_states_microvolt_per_K": {"300 K": [799, 600, 403, 205], "600 K": [827, 628, 429, 225], "900 K": [828, 630, 430, 226]}, "seebeck_coefficient_by_axis_microvolt_per_K": {"a": {"300 K": [715, 516, 318, 118], "600 K": [762, 564, 365, 165], "900 K": [794, 595, 397, 198]}, "c": {"300 K": [780, 581, 382, 177], "600 K": [806, 608, 409, 205], "900 K": [815, 616, 418, 214]}}, "conductivity_over_relaxation_time_1e18_per_ohm_m_s": {"300 K": [0.0049, 0.049, 0.49, 4.7], "600 K": [0.0041, 0.041, 0.41, 4.0], "900 K": [0.0035, 0.035, 0.35, 3.4]}, "conductivity_over_relaxation_time_by_axis_1e18_per_ohm_m_s": {"a": {"300 K": [0.00024, 0.0024, 0.023, 0.17], "600 K": [0.00013, 0.0013, 0.013, 0.11], "900 K": [9.7e-05, 0.00097, 0.0096, 0.086]}, "c": {"300 K": [0.014, 0.14, 1.4, 14], "600 K": [0.012, 0.12, 1.2, 12], "900 K": [0.01, 0.1, 1.0, 9.9]}}, "fermi_level_below_the_valence_band_top_eV": {"300 K": [-0.18, -0.12, -0.06, 0.01], "600 K": [-0.4, -0.28, -0.16, -0.03], "900 K": [-0.63, -0.45, -0.27, -0.08]}, "conductivity_mass_in_electron_masses": {"300 K": [5.8, 5.8, 5.8, 6.0], "600 K": [6.8, 6.8, 6.8, 7.1], "900 K": [8.0, 8.0, 8.0, 8.4]}, "seebeck_mass_in_electron_masses": {"300 K": [9.0, 9.0, 8.9, 7.8], "600 K": [5.6, 5.6, 5.5, 5.0], "900 K": [4.0, 4.0, 4.0, 3.6]}, "highest_power_factor_over_relaxation_time_1e10_W_per_m_K2_s": {"300 K": 15, "600 K": 17, "900 K": 15}, "doping_at_that_power_factor_per_cm3": {"300 K": 9e+20, "600 K": 1e+21, "900 K": 1e+21}, "seebeck_coefficient_at_that_power_factor_microvolt_per_K": {"300 K": 190, "600 K": 205, "900 K": 214}, "gap_of_these_bands_eV": 3.26}, "structure": {"cell": {"a": 8.013, "c": 5.071}, "sites": [["Ca", "3e", 0.4138, 0, 0], ["Zn", "1a", 0, 0, 0], ["Ge", "2d", "1/3", "2/3", 0.5229], ["Ge", "3f", 0.7598, 0, 0.5], ["O", "2d", "1/3", "2/3", 0.1864], ["O", "6g", 0.0845, 0.2318, 0.258], ["O", "6g", 0.1434, 0.6797, 0.6848]], "relaxed_in": "r²SCAN", "starting_structure": "a calculated one from the Alexandria database"}, "ground_state": {"method": "r²SCAN", "program": "dft", "energy_above_hull_meV_per_atom": 25, "magnetic_order": "none"}, "notes_on_the_results": {"notes": ["The holes are so heavy that they may hop rather than move in bands, which the calculation assumes.", "The bands have a gap of 3.26 eV, against a gap of 3.26 eV without spin–orbit coupling.", "Within 0.3 eV of their top, the valence bands have maxima at a point near k = (0, 0, 0.18) (2 valleys) and at A (one valley, in one spin–orbit branch, 0.29 eV lower). Here k is in the reciprocal axes of the conventional cell. Valleys with a barrier of under 15 meV between them count as one. Where the coupling parts the spins, a valley that is named for a point may lie beside it.", "The values without an axis are for grains of all orientations side by side. It can conduct under 5% as well in the plane of a and b as it does at best, so the coefficient there is of little use.", "The highest power factor is sought among the dopings of 10¹⁷ to 10²¹ per cm³ that give the coefficient the carriers' own sign, and leave the Fermi level within 0.5 eV of the gap. At 600 and 900 K it is still rising at one of those limits."]}, "run_times": {"this_property": ["r²SCAN+SOC single point with band energies, 3 runs (23 atoms, 36 k-points): from 40 s (bands at 12 k-points) to 2.5 min (bands at 110 k-points) on 16 vCPUs (Intel Xeon), summing to 4.0 min.", "BoltzTraP2, band interpolation and Boltzmann transport (23 atoms, 16 bands, 117 irreducible k-points): 8 s on 4 vCPUs (AMD EPYC).", "BoltzTraP2, band interpolation and search for valleys (23 atoms, 16 bands, 117 irreducible k-points): 3 s on 4 vCPUs (AMD EPYC).", "Together these used 64 vCPU-minutes."]}}